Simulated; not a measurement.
{"formula": "Ca4Al", "space_group": "Ibam", "property": "plasma frequency and Fermi velocity", "method": {"name": "r²SCAN", "program": "The DFT code and BoltzTraP2 26.3.1", "known_error": "In our tests on 28 metals, its plasma frequencies missed the measured ones by 13% in the median and were mostly too high, most of all in the magnets Fe and FeSn, at 1.7 and 2.6 times the measured."}, "notes": ["BoltzTraP2 interpolated the bands from 1797 irreducible k-points. The sums over the Fermi surface are at 300 K, without spin–orbit coupling. The plasma frequency is Drude's, unscreened. All electrons are taken to have one mean free path λ, which isn't calculated. Correlations that make electrons heavier are left out.", "These are the figures of the magnetic order that is given, and can change much with that order."], "caution": "The crystal's structure or ground state is in some doubt; see the notes after the results.", "values": {"plasma_frequency_eV": 3.36, "rms_fermi_velocity_1e5_m_per_s": 4.01, "resistivity_times_mean_free_path_1e-16_ohm_m2": 19.4, "lowest_plasma_frequency_eV": 2.47, "highest_plasma_frequency_eV": 4.13, "resistivity_times_mean_free_path_along_best_axis_1e-16_ohm_m2": 13.9, "resistivity_times_mean_free_path_along_worst_axis_1e-16_ohm_m2": 30.3, "spin_polarisation_of_current_percent": 7}, "structure": {"cell": {"a": 7.523, "b": 15.422, "c": 6.477}, "sites": [["Ca", "8j", 0.1475, 0.1703, 0], ["Ca", "8j", 0.1736, 0.4191, 0], ["Al", "4a", 0, 0, 0.25]], "relaxed_in": "r²SCAN", "starting_structure": "a calculated one from the Alexandria database"}, "ground_state": {"method": "r²SCAN", "program": "dft", "energy_above_hull_meV_per_atom": 72, "magnetic_order": "ferromagnetic", "kind_of_order_is_decided_in_this_method": false}, "notes_on_the_results": {"notes": ["The plasma frequency is 4.13 eV along c, 3.28 along a and 2.47 along b, with a root mean square of 3.36.", "The resistivity times λ is 13.9 × 10⁻¹⁶ Ω m² along c, 20.2 along a and 30.3 along b, with a harmonic mean of 19.4.", "The mean plasma frequency is 2.46 eV for the majority spin and 2.30 eV for the minority spin, which add in squares. In these sums the two spins have 0.60 and 0.41 states per eV and atom, with root-mean-square velocities of 3.81 and 4.29 × 10⁵ m/s. With one relaxation time, the current's spin polarisation is 7%, in favour of the majority spin.", "The remaining notes are on the crystal's structure and ground state.", "The magnetic order is undecided, since no order with opposed spins was tried. DFT often gives a metal weak moments that the real one lacks, so this one's may not be real."]}, "run_times": {"this_property": ["r²SCAN single point with band energies, 10 runs (10 atoms, 240 k-points, spin-polarised): from 24 s (bands at 48 k-points) to 70 s (bands at 898 k-points) on 16 vCPUs (AMD EPYC), summing to 7.7 min.", "BoltzTraP2, band interpolation and Boltzmann transport, 5 runs (10 atoms, 18 bands): from 4 s (48 irreducible k-points) to 19 s (1,797 irreducible k-points) on 4 vCPUs (AMD EPYC), summing to 43 s.", "Together these used 2.1 vCPU-hours."]}}